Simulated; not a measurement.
{"formula": "Sc4Zn2In5", "space_group": "P2/m", "property": "electric field gradients and quadrupole couplings", "method": {"name": "r²SCAN", "program": "dft", "known_error": "In our tests on 74 crystals, none a known magnet or with a U, 83 quadrupole couplings lay typically 10% from the measured ones, but small ones can be far off, and in four salts with nearly degenerate d orbitals Fe's Mössbauer splittings were mostly 1.6 to 3 times too large."}, "notes": ["The gradients are for atoms at rest. Vzz is the tensor's principal value of largest size. A coupling is the size of eQVzz/h, for the isotope's tabulated quadrupole moment Q (Stone, IAEA, INDC(NDS)-0833, 2021). A site's number counts its element's sites in the structure's order.", "Spin–orbit coupling is left out, which can move the gradients at and beside In. In our tests it moved some heavy elements' by next to nothing, and Bi's in Bi₂Se₃ by over half.", "The gradients are those of the magnetic state, whose order, uneven filling of the orbitals or slight distortion can give a site a gradient or an asymmetry that the structure's symmetry forbids. Where it makes a site's atoms differ, the largest is given. An NQR line leaves out the hyperfine field of that order, which would split it."], "caution": "Some of these results are doubtful; see the notes after them.", "values": {"sites": {"Sc1": {"Vzz_1e21_V_per_m2": -2.29, "asymmetry": 0.96, "isotope": "45Sc", "quadrupole_coupling_size_MHz": 12.2, "highest_NQR_line_MHz": 2.35}, "Sc2": {"Vzz_1e21_V_per_m2": 1.72, "asymmetry": 0.59, "isotope": "45Sc", "quadrupole_coupling_size_MHz": 9.15, "highest_NQR_line_MHz": 1.89}, "Zn": {"Vzz_1e21_V_per_m2": -2.69, "asymmetry": 0.1, "isotope": "67Zn", "quadrupole_coupling_size_MHz": 7.94, "highest_NQR_line_MHz": 2.38}, "In1": {"Vzz_1e21_V_per_m2": -16.3, "asymmetry": 0.68, "Vzz_axis": "at 57° to its shortest bond (to In)", "isotope": "115In", "quadrupole_coupling_size_MHz": 304, "highest_NQR_line_MHz": 48.7}, "In2": {"Vzz_1e21_V_per_m2": -7.55, "asymmetry": 0.37, "Vzz_axis": "at 20° to its shortest bond (to Zn)", "isotope": "115In", "quadrupole_coupling_size_MHz": 141, "highest_NQR_line_MHz": 23.2}, "In3": {"Vzz_1e21_V_per_m2": -7.02, "asymmetry": 0.41, "Vzz_axis": "at 21° to its shortest bond (to Zn)", "isotope": "115In", "quadrupole_coupling_size_MHz": 131, "highest_NQR_line_MHz": 21.5}}}, "structure": {"cell": {"a": 7.524, "b": 3.382, "c": 9.246, "beta": 93.97}, "sites": [["Sc", "2m", 0.2651, 0, 0.5729], ["Sc", "2m", 0.3089, 0, 0.1385], ["Zn", "2n", 0.4276, 0.5, 0.373], ["In", "1b", 0, 0.5, 0], ["In", "2n", 0.0509, 0.5, 0.3306], ["In", "2n", 0.3465, 0.5, 0.8553]], "relaxed_in": "r²SCAN", "starting_structure": "a calculated one from the Alexandria database"}, "ground_state": {"method": "r²SCAN", "program": "dft", "energy_above_hull_meV_per_atom": 37, "magnetic_order": "ferromagnetic", "kind_of_order_is_decided_in_this_method": false}, "notes_on_the_results": {"notes": ["By Löwdin's projections, In1's p orbital along the axis of Vzz holds 0.92 electrons, and the two across it 0.66 each on average; In2's p orbital along the axis of Vzz holds 0.96 electrons, and the two across it 0.76 each on average; In3's p orbital along the axis of Vzz holds 0.95 electrons, and the two across it 0.77 each on average. These counts move charge from anions to cations, so they compare only between sites with like neighbours, and to about 0.03 electron. In our tests such counts followed large changes of a gradient, but not always those of about 10%.", "At Sc1, Sc2 and Zn, a coarser mesh of k-points may change the gradient by up to a quarter, or by 0.04 × 10²¹ V/m² where it is small.", "Where the asymmetry is near 1, Vzz's sign and axis say little.", "The remaining notes are on the crystal's structure and ground state.", "The magnetic order is undecided, since the lowest states are too close to rank with confidence. DFT often gives a metal weak moments that the real one lacks, so this one's may not be real."]}, "run_times": {"this_property": ["r²SCAN single point with electric field gradients, 2 runs (11 atoms, spin-polarised): 54 s (360 k-points) and 1.8 min (780 k-points) on 16 vCPUs (AMD EPYC).", "r²SCAN single point (11 atoms, 360 k-points, spin-polarised): 67 s on 16 vCPUs (AMD EPYC).", "Together these used 61 vCPU-minutes."]}}